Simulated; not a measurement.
{"formula": "CaAgSb2", "space_group": "P4/nmm", "property": "relaxed structure and formation energy", "method": {"name": "r²SCAN+rVV10", "program": "dft"}, "notes": ["The values with spin–orbit coupling rest on a further run, with no atom moved. All the others leave it out.", "The hull is built from a list of measured and predicted phases of these elements, in the same method. Most of those were relaxed by a learned potential and then loosely by DFT, which in a few left the potential's cell as it was.", "In our tests the cohesive energies of 22 transition metals missed by 0.4 eV per atom on average, and a compound carries its elements' errors in proportion.", "The states at the Fermi level are averaged over about 0.1 eV.", "A label such as Sb1 counts that element's sites, in the structure's order.", "The formation energy is relative to fcc Ca, fcc Ag and rhombohedral Sb.", "Our list of phases has no other structure of this formula, so none was compared."], "values": {"formation_energy_eV_per_atom": -0.533, "energy_above_hull_meV_per_atom": 71, "cohesive_energy_eV_per_atom": 3.28, "band_gap_eV": 0.0, "states_at_fermi_level_per_eV_per_atom": 0.51, "unenhanced_sommerfeld_coefficient_mJ_per_K2_per_mol_of_atoms": 1.21, "density_g_per_cm3": 6.48, "volume_Å3_per_atom": 25.08, "magnetic_order": "none", "formation_energy_with_spin_orbit_eV_per_atom": -0.539, "band_gap_with_spin_orbit_eV": 0.0, "states_at_fermi_level_with_spin_orbit_per_eV_per_atom": 0.54, "dimensions_of_bonding": 3, "is_polar": false, "nearest_neighbours_Å": {"Ag–Sb": 2.83, "Sb–Sb": 3.11, "Ca–Sb": 3.23}, "neighbours": {"Ca": "8 Sb (4 at 3.23 and 4 at 3.36 Å) and 4 Ag at 3.44 Å [distorted cuboctahedron]", "Ag": "4 Sb at 2.83 Å, 4 Ag at 3.11 Å and 4 Ca at 3.44 Å", "Sb1": "4 Sb at 3.11 Å and 4 Ca at 3.36 Å", "Sb2": "4 Ag at 2.83 Å and 4 Ca at 3.23 Å"}, "lowest_mixture_of_other_formulas": [{"formula": "CaAgSb", "space_group": "P-62m", "share_of_atoms": 0.75, "formation_energy_eV_per_atom": -0.805, "structure_is_by_analogy": true}, {"formula": "Sb", "share_of_atoms": 0.25}], "energy_above_that_mixture_meV_per_atom": 71}, "structure": {"origin_choice": 2, "cell": {"a": 4.399, "c": 10.371}, "sites": [["Ca", "2c", 0.25, 0.25, 0.2556], ["Ag", "2a", 0.75, 0.25, 0], ["Sb", "2b", 0.75, 0.25, 0.5], ["Sb", "2c", 0.25, 0.25, 0.8279]], "relaxed_in": "r²SCAN+rVV10", "before_relaxation": {"source": "a calculated one from the Alexandria database", "space_group": "P4/nmm", "origin_choice": 2, "cell": {"a": 4.494, "c": 10.135}, "sites": [["Ca", "2c", 0.25, 0.25, 0.2523], ["Ag", "2a", 0.75, 0.25, 0], ["Sb", "2b", 0.75, 0.25, 0.5], ["Sb", "2c", 0.25, 0.25, 0.8207]]}}, "notes_on_the_results": {"notes": ["DFT reaches this structure both by itself and after a learned potential has taken the relaxation's first steps. No distortion of lower symmetry was looked for, except any that an order of spins or orbitals brings, so the crystal may be unstable against one.", "The CaAgSb in the mixture lies 8 meV per atom below a measured form, which is in space group Pnma (COD 1509165).", "No moments survive from a start with parallel spins."], "on_the_method": {"known_error": "On compounds with a large volume per atom in our tests, it missed measured formation enthalpies by 0.06 eV per atom and volumes by 1.7% on average. Its competing phases and elements may have used any of our builds. Put on one zero, their energies agreed within 0.13 meV per atom in nine of ten, but about one magnetic run in fifty ended in another state."}}, "run_times": {"relaxation_and_ground_state": ["The learned potential PET-MAD, first guess at the structure, which DFT may not use (8 atoms): 11 s on 4 vCPUs (Intel Xeon).", "r²SCAN+rVV10 single point, 5 runs (8 atoms): from 8 s (75 k-points, spin-polarised) to 20 s (192 k-points, spin-polarised, light settings) on 4 vCPUs (AMD EPYC), summing to 63 s.", "r²SCAN+rVV10 relaxation (8 atoms, 196 k-points, 6 steps): 9 s on 16 vCPUs (AMD EPYC).", "r²SCAN+rVV10 relaxation (8 atoms, 72 k-points, 4 steps): 9 s on 4 vCPUs (AMD EPYC).", "r²SCAN+rVV10 single point with band energies (8 atoms, 256 k-points, bands at 115 k-points): 10 s on 16 vCPUs (AMD EPYC).", "r²SCAN+rVV10 single point with density of states (8 atoms, 147 k-points, 1,176-point k-mesh for the density of states): 9 s on 16 vCPUs (AMD EPYC).", "r²SCAN+rVV10+SOC single point with density of states (8 atoms, 147 k-points, 1,176-point k-mesh for the density of states): 24 s on 16 vCPUs (AMD EPYC).", "Together these used 19 vCPU-minutes."]}}